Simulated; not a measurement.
{"formula": "V3SI7", "space_group": "Cm", "property": "Bader charges", "method": {"name": "r²SCAN+U+rVV10 (U = 1 eV on V), with Bader's analysis of the density", "program": "our DFT code", "known_error": "In our tests on over 100 crystals, our DFT code's and VASP's mean charges of an element differed by 0.01 e in the median, and by about 0.3 e at most, in perchlorates, where our DFT code's match a calculation with all the electrons."}, "notes": ["Sites are numbered by element in the order of the structure's list, and are given only where an element's atoms differ by 0.05 e or more.", "A Bader charge is not an oxidation state: in a salt it's usually smaller, and in an alloy it also counts how the atoms share the space.", "Our own script averages the atoms' charges, and gives any maximum of the density on a bond between two like atoms of a non-metal or metalloid to those atoms.", "The values leave out spin–orbit coupling.", "The remaining notes are on the crystal's structure and ground state.", "The ground state's two gaps alone don't show whether spin–orbit coupling has inverted the bands.", "In our tests on five chlorides and bromides, the gap in r²SCAN with a U was up to 1.5 eV too narrow.", "With spin–orbit coupling a gap in r²SCAN+U+rVV10 is usually too narrow, unless the bands are inverted, so it needn't be nearer the real one than the gap without.", "r²SCAN+U+rVV10 can choose the wrong magnetic order, or give one to a crystal that really has none.", "With a U, an order of the d orbitals can distort a crystal far more than it really does."], "caution": "The crystal's structure or ground state is in some doubt; see the notes after the results.", "structure": {"cell": {"a": 13.669, "b": 7.773, "c": 6.614, "beta": 90.55}, "sites": [["V", "2a", 0, 0, 0], ["V", "4b", 0.2395, 0.2319, 0.9951], ["S", "2a", 0.1604, 0, 0.832], ["I", "2a", 0.3302, 0, 0.2534], ["I", "2a", 0.6645, 0, 0.7587], ["I", "2a", 0.8269, 0, 0.2399], ["I", "4b", 0.0799, 0.2464, 0.25], ["I", "4b", 0.4107, 0.2515, 0.7639]], "relaxed_in": "r²SCAN+U+rVV10 (U = 1 eV on V)", "starting_structure": "a guess, made by putting other elements into a structure that a learned potential had relaxed, and scaling its cell"}, "values": {"mean_charges_e": {"V": 1.44, "S": -0.98, "I": -0.48}, "charges_of_unlike_sites_e": {"I1": -0.47, "I2": -0.49, "I3": -0.52, "I4": -0.46, "I5": -0.48}, "mean_basin_volumes_Å3": {"V": 11.4, "S": 29.9, "I": 41.0}}, "ground_state": {"method": "r²SCAN+U+rVV10", "program": "our DFT code", "energy_above_hull_meV_per_atom": 47, "magnetic_order": "ferromagnetic", "kind_of_order_is_decided_in_this_method": false}, "notes_on_the_results": {"notes": ["The remaining notes are on the crystal's structure and ground state.", "The crystal's relaxation began in space group P3m1 with 11 atoms in the primitive cell, and didn't keep that symmetry.", "The magnetic order is undecided, since the states that were compared may fill their orbitals differently."]}, "run_times": {"this_property": ["Our DFT code, r²SCAN+U+rVV10 single point with Bader charges (11 atoms, 150 k-points, spin-polarised): 69 s on 16 vCPUs (AMD EPYC)."]}}